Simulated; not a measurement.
{"formula": "MnPd14Sn", "space_group": "P4/mmm", "property": "Mössbauer parameters", "of": {"nucleus": "119Sn"}, "method": {"name": "r²SCAN", "program": "dft", "known_error": "In our tests its isomer shifts missed 27 measured ones by 0.12 mm/s on average, and its splittings were typically a quarter off, and too large for tin(II)."}, "notes": ["The parameters are for atoms at rest. Velocities are for the γ ray of 23.87 keV. The splitting has the sign of eQVzz, for the excited level's tabulated quadrupole moment Q of −132 mb (Stone, IAEA, INDC(NDS)-0833, 2021).", "The hyperfine field rests on the calculated magnetic order, leaves out its orbital and dipolar parts, and isn't given as a value. At Sb in Pd₂MnSb it was 15% too large (Phys. Rev. C 13, OSTI 7362589).", "The isomer shift is against CaSnO₃ or SnO₂, from the density at the nucleus by a straight line that is fitted to the measured shifts of 27 sites. How well it ranks similar crystals hasn't been tested.", "Spin–orbit coupling is left out, which can move the gradients at and beside Sn. In our tests it moved some heavy elements' by next to nothing, and Bi's in Bi₂Se₃ by over half.", "The gradients are those of the magnetic state, whose order, uneven filling of the orbitals or slight distortion can give a site a gradient or an asymmetry that the structure's symmetry forbids.", "The remaining notes are on the crystal's structure and ground state.", "r²SCAN can give a metal moments that are too large, or that the real one lacks, and can choose the wrong order."], "caution": "The crystal's structure or ground state is in some doubt; see the notes after the results.", "structure": {"cell": {"a": 5.573, "c": 7.817}, "sites": [["Mn", "1a", 0, 0, 0], ["Pd", "1b", 0, 0, 0.5], ["Pd", "1d", 0.5, 0.5, 0.5], ["Pd", "2e", 0, 0.5, 0.5], ["Pd", "2f", 0, 0.5, 0], ["Pd", "8r", 0.2485, 0.2485, 0.2487], ["Sn", "1c", 0.5, 0.5, 0]], "relaxed_in": "r²SCAN", "starting_structure": "a calculated one from the Alexandria database"}, "values": {"sites": {"Sn": {"isomer_shift_mm_per_s": 1.42, "quadrupole_splitting_mm_per_s": 0.15, "Vzz_1e21_V_per_m2": -1.87, "asymmetry": 0, "Vzz_axis": "along c", "contact_hyperfine_field_T": null}}}, "ground_state": {"method": "r²SCAN", "program": "dft", "energy_above_hull_meV_per_atom": 11, "magnetic_order": "ferromagnetic", "kind_of_order_is_decided_in_this_method": false}, "notes_on_the_results": {"notes": ["At Sn the calculation gives a contact hyperfine field of +7.9 T, counted as positive along the crystal's net spin moment.", "By Löwdin's projections, Sn's valence shell holds 1.30 s and 2.59 p electrons, of which the p orbital along the axis of Vzz holds 0.87 electrons, and the two across it 0.86 each on average. These counts move charge from anions to cations, so they compare only between sites with like neighbours, and to about 0.03 electron. In our tests an imbalance of under 0.2 electron followed the gradient poorly. In a few test crystals an s electron was worth about +3.6 mm/s of shift, and a p electron −0.4.", "The remaining notes are on the crystal's structure and ground state.", "The magnetic order is undecided, since the lowest states are too close to rank with confidence."]}, "run_times": {"this_property": ["r²SCAN single point with electric field gradients, 2 runs (16 atoms, spin-polarised): 49 s (392 k-points) and 67 s (768 k-points) on 16 vCPUs (AMD EPYC).", "r²SCAN single point (16 atoms, 864 k-points, spin-polarised): 86 s on 16 vCPUs (AMD EPYC).", "Together these used 54 vCPU-minutes."]}}